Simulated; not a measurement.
{"formula": "C2H8N8O6Sr", "space_group": "C2/c", "property": "orbital make-up of the electronic states", "method": {"name": "r²SCAN+rVV10, with Löwdin's projections of the states", "program": "our DFT code", "known_error": "In our tests on 61 crystals, our DFT code and VASP agreed within 0.05 eV on a centre and 1 point on a share nine times in ten, but another choice of orbitals often changes a share by 10 to 60% of itself, and typically moves a centre by 0.1 eV, or by 0.3 for an early metal's d and 0.7 for a metal's p."}, "notes": ["Our DFT code projects the states on free atoms' orbitals, made orthogonal by Löwdin's method, and our own script averages over energy, so counts and shares are approximate.", "A shell's centre is the mean energy of the middle 80% of its filled states, over all its element's atoms, and its marks are the means around their 10% and 90% points. Its count includes its share of the bonds, so a formally empty shell has one too.", "Energies are from the valence-band top, and states are counted down to −12 eV. A shell may have gaps between its marks, so its centre is a mean and needn't be a level. Weight in a distant band can pull a mark far out, and the centre too.", "The shares of the highest filled and the lowest empty state are means over any states that are degenerate with them. Those within 0.3 eV can differ, since a flatter band nearby can outweigh that state.", "The rest of the states lies in shells that aren't named, such as most elements' outer s, or in no orbital, as between the atoms. Most metals' empty p shells aren't projected on, so their neighbours' counts and shares take in part of that weight.", "The empty d shell of Sr is projected on for the shares, and not for the counts.", "The d shell of Sr is wide enough to take in part of the neighbours' states, so its weight in the filled states can be too high.", "The remaining notes are on the crystal's structure and ground state.", "The gap in r²SCAN+rVV10 is typically 20 to 30% too narrow, by our tests."], "caution": "Some of these results are doubtful; see the notes after them.", "values": {"filled_shells": {"C 2p": {"electrons_per_atom": 2.1, "centre_eV": -5.5, "lower_mark_eV": -10.2, "upper_mark_eV": -0.9}, "O 2p": {"electrons_per_atom": 4.9, "centre_eV": -3.53, "lower_mark_eV": -7.6, "upper_mark_eV": -0.8}, "N 2p": {"electrons_per_atom": 2.9, "centre_eV": -4.49, "lower_mark_eV": -9.4, "upper_mark_eV": -1.1}, "H 1s": {"electrons_per_atom": 0.4, "centre_eV": -7.0, "lower_mark_eV": -8.1, "upper_mark_eV": -4.1}}, "shares_within_0.3_eV_of_the_valence_band_top_percent": {"O 2p": 52, "N 2p": 32, "C 2p": 14, "Sr 4d": 1, "the rest": 1}, "shares_within_0.3_eV_of_the_conduction_band_bottom_percent": {"N 2p": 59, "C 2p": 26, "O 2p": 10, "Sr 4d": 1, "H 1s": 1, "the rest": 3}, "shares_of_the_highest_filled_state_percent": {"O 2p": 49, "N 2p": 34, "C 2p": 15, "Sr 4d": 1, "the rest": 1}, "shares_of_the_lowest_empty_state_percent": {"N 2p": 59, "C 2p": 24, "O 2p": 11, "Sr 4d": 2, "H 1s": 1, "the rest": 3}}, "structure": {"cell": {"a": 11.771, "b": 5.654, "c": 15.494, "beta": 108.09}, "sites": [["Sr", "4e", 0, 0.0204, 0.25], ["C", "8f", 0.0335, 0.1039, 0.4974], ["O", "8f", 0.1037, 0.2245, 0.6545], ["O", "8f", 0.1515, 0.335, 0.2548], ["O", "8f", 0.1701, 0.2155, 0.8547], ["N", "8f", 0.0497, 0.1972, 0.4228], ["N", "8f", 0.0917, 0.2434, 0.5688], ["N", "8f", 0.116, 0.3896, 0.4495], ["N", "8f", 0.1419, 0.4215, 0.5369], ["H", "8f", 0.1366, 0.4801, 0.2192], ["H", "8f", 0.1581, 0.3646, 0.8827], ["H", "8f", 0.2406, 0.1386, 0.8951], ["H", "8f", 0.2379, 0.3276, 0.283]], "relaxed_in": "r²SCAN+rVV10", "starting_structure": "a calculated one from the Materials Cloud three-dimensional crystals database, as copied in the data set Massive Atomic Diversity"}, "ground_state": {"method": "r²SCAN+rVV10", "program": "our DFT code", "energy_above_hull_meV_per_atom": 337, "magnetic_order": "none"}, "notes_on_the_results": {"notes": ["What a shell has below the lowest energy that is counted, as in the 2s bands of N, O and F, is left out, so its count can be short. That limit may run through a band here, so the marks and centres of C 2p may depend on it."]}, "run_times": {"this_property": ["Our DFT code, r²SCAN+rVV10 single point with density of states, 2 runs (50 atoms, 5×5×5 k-mesh, 11×11×11 k-mesh for the density of states): 4.4 to 6.3 min each on 16 vCPUs (Intel Xeon).", "Of these, the runs added for the analysis of the shells (methods run: r²SCAN+rVV10) used 1.7 vCPU-hours.", "Of these, the runs added for the analysis of the band edges (methods run: r²SCAN+rVV10) used 70 vCPU-minutes.", "A calculation may also rest on runs that weren't added for it."]}}